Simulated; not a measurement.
{"material": "P6₃/mmc Zr₃Al₃C₅(0001) on P-42₁c Pd₄Se(100)", "family": "joints between two conductors", "design": {"substrate": "Pd4Se", "film": "Zr3Al3C5", "fit": 1}, "method": "One abrupt interface between two stoichiometric slabs in vacuum, at 0 K, with the film strained to the substrate. Indices are on the axes of each space group's standard setting. Each crystal was relaxed beforehand in r²SCAN+rVV10 in VASP. The learned potential PET-MAD ranked its faces and endings, and with D3 chose the arrangement, and but for magnetic metals and some other magnets set the film's thinning and inner displacements and each slab's far face, which DFT holds as they are. r²SCAN+rVV10 in our DFT code (PAW, 480 eV, dipole correction) relaxed up to 6 Å on each side of the interface, and the same atoms of each slab alone, for up to three pairs of endings. The values are those of the pair with the highest work of separation less the cost of its two cuts, which is the potential's less what the bare slabs gain in DFT.", "check_against_measurements": {"summary": "The works were compared with published values for 30 pairs. The 6 pairs of solid elements, whose values rest on estimated surface energies, were 0.27 J/m² off (root mean square), but the 24 of a metal on a carbide, nitride or boride, mostly measured as liquid drops and then raised by 28% (the median by which the solid metals' calculated surface energies exceed their liquids' measured surface tensions), were 1.3 J/m² too high on average, and their differences hardly beat predicting none (1.15 against 1.26 J/m²). The work functions of 41 faces, nearly all of elements, were 0.31 eV off, and 0.11 eV too low on average. Works between other compounds, and the distance, are unchecked. About a fifth of the library was added after this comparison: most of its magnets, ordered alloys and semimetals, every crystal of over 24 atoms, and those with Pr, Nd or a noble gas.", "properties": {"work of separation": {"bar": "missed, with an error in a change of 1.18 J/m², against a bar of 0.45 and 1.44 for predicting no change", "least_change_taken_as_resolved": "1.45 J/m²"}, "contact potential": {"bar": "missed, with an error in a change of 0.41 eV, against a bar of 0.30 and 0.82 for predicting no change", "least_change_taken_as_resolved": "0.45 eV"}}}, "warnings": ["Nothing tests how far the two crystals would react in time, or whether this interface could be grown. Other faces, endings or oxygen contents can give very different values."], "caution": "Some of these results are doubtful; see the notes after them.", "substrate": {"formula": "Pd4Se", "space_group": "P-42_1c", "lattice_lengths_A": [5.255, 5.255, 5.677], "face": "(100)", "cells_in_the_ending": 1, "outer_planes_before_relaxing": "Pd, Pd₂ at 0.6 Å, Pd at 1.3 Å, Se at 2.0 Å", "on_the_relaxed_bare_face": "each element's outermost atom lies at a depth of 0.0 Å for Pd and 1.5 Å for Se", "bare_work_function_eV": 4.84}, "film": {"formula": "Zr3Al3C5", "space_group": "P6_3/mmc", "lattice_lengths_A": [3.344, 3.344, 27.586], "face": "(0001)", "cells_in_the_ending": 1, "outer_planes_before_relaxing": "Al, C at 0.7 Å, Zr at 2.3 Å", "on_the_relaxed_bare_face": "each element's outermost atom lies at a depth of 0.0 Å for Al, 0.5 Å for C and 2.2 Å for Zr", "note": "The lattice lengths are the unstrained crystal's, and the bare levels the strained film's.", "bare_work_function_eV": 2.79}, "fit": "6 cells of Zr₃Al₃C₅(0001) on 2 of Pd₄Se(100), with [1-100] along [001], in 59.7 Å² and 116 atoms; the film is strained by +4.8% and −2.0% in the plane and −0.6% along its normal", "values": {"work_of_separation_J_per_m2": 3.82, "shortest_distance_across_A": 2.24, "contact_potential_eV": -2.05}, "standard_errors": {}, "definitions": {"work_of_separation_J_per_m2": "The energy to part the interface into two relaxed slabs, with the film still strained.", "shortest_distance_across_A": "The shortest distance between an atom of the substrate and one of the film.", "contact_potential_eV": "The film's work function less the substrate's, on the bare faces that join."}, "search": ["the learned potential PET-MAD, with D3's dispersion, relaxed 64 placings of 4 pairs of endings, and has a work of separation of 3.90 J/m² for this one", "Pd₄Se ends, before relaxing and in one cell of its face, in Pd, Pd₂ at 0.6 Å, Pd at 1.3 Å, Se at 2.0 Å", "Zr₃Al₃C₅ ends, before relaxing and in one cell of its face, in Al, C at 0.7 Å, Zr at 2.3 Å"], "other_endings": ["in the same DFT with Pd₄Se ending in Se, Pd at 0.7 Å, Pd₂ at 1.3 Å, Pd at 2.0 Å, which ranks 1.21 J/m² behind: contact potential −2.37 eV and work of separation 2.61 J/m², with a bare work function of 5.16 eV for Pd₄Se and C–Pd nearest across (its joined cell's furthest atom, of Pd, moved 1.60 Å; less sure, for a rearranged joined cell)", "in the same DFT with Zr₃Al₃C₅ ending in AlC, Al at 2.0 Å, C at 2.7 Å, which ranks 1.43 J/m² behind: contact potential −0.29 eV and work of separation 2.37 J/m², with a bare work function of 4.55 eV for Zr₃Al₃C₅ and C–Pd nearest across (its joined cell's furthest atom, of Pd, moved 0.76 Å)"], "bonding": "shortest distance across 2.24 Å (C–Pd, the film's atom first); contacts within 1.17 times their covalent radii and 0.7 Å of both atoms' shortest: C–Pd 5.0 per nm² at 2.24–2.46 Å, Al–Pd 25.1 per nm² at 2.35–3.03 Å", "structure": {"cell_A": [[0.0, 5.677, 0.0], [-10.51, 0.0, 0.0], [0.0, 0.0, 40.32]], "symbols": "Se Pd Pd Pd Pd Se Pd Pd Pd Pd Se Pd Pd Pd Pd Se Pd Pd Pd Pd Se Pd Pd Pd Pd Se Pd Pd Pd Pd Se Pd Pd Pd Pd Se Pd Pd Pd Pd Se Pd Pd Pd Pd Se Pd Pd Pd Pd Al C Al C Zr C Zr C Zr C Al Al C Al C Zr C Zr C Zr C Al Al C Al C Zr C Zr C Zr C Al Al C Al C Zr C Zr C Zr C Al Al C Al C Zr C Zr C Zr C Al Al C Al C Zr C Zr C Zr C Al", "substrate_atoms": 50, "positions_from_the_learned_potential_A": [[-2.59, 2.85, 7.21], [-1.35, 4.78, 8.06], [-0.71, 1.97, 8.48], [-3.3, 0.99, 8.67], [-3.91, 3.78, 9.04], [-5.21, 0.04, 9.83], [-1.47, 3.75, 10.58], [-1.92, 0.88, 11.12], [-4.57, 1.99, 11.26], [-4.05, 4.79, 11.79], [-2.63, 2.84, 12.5], [-1.22, 4.8, 13.17], [-0.67, 1.96, 13.71], [-3.3, 0.88, 13.9], [-3.85, 3.76, 14.39], [-5.34, 5.65, 15.13], [-1.39, 3.68, 15.72], [-1.96, 0.73, 16.27], [-4.57, 1.9, 16.38], [-4.14, 4.6, 17.02], [-2.58, 2.69, 17.58], [-1.38, 4.7, 18.39], [-0.8, 1.51, 18.95], [-3.61, 0.76, 18.97], [-3.55, 3.7, 19.64], [-7.85, 2.85, 7.21], [-6.61, 4.78, 8.06], [-5.97, 1.97, 8.48], [-8.55, 0.99, 8.67], [-9.17, 3.78, 9.04], [-10.47, 0.04, 9.83], [-6.72, 3.75, 10.58], [-7.17, 0.88, 11.12], [-9.82, 1.99, 11.26], [-9.3, 4.79, 11.79], [-7.88, 2.84, 12.5], [-6.47, 4.8, 13.17], [-5.93, 1.96, 13.71], [-8.56, 0.88, 13.9], [-9.1, 3.71, 14.47], [-10.46, 0.02, 15.11], [-6.74, 3.75, 15.9], [-7.22, 0.94, 16.47], [-9.84, 2.03, 16.67], [-9.35, 4.96, 17.16], [-7.95, 3.05, 17.9], [-6.2, 5.09, 18.82], [-5.87, 2.22, 18.83], [-8.52, 0.93, 19.44], [-9.74, 3.77, 19.58], [-10.21, 3.74, 33.11], [-1.45, 2.85, 32.93], [-1.45, 2.83, 30.96], [-10.21, 3.77, 30.1], [-10.21, 1.91, 28.67], [-1.45, 2.83, 27.43], [-10.21, 3.78, 26.02], [-10.21, 1.88, 24.64], [-1.46, 2.81, 23.34], [-10.2, 3.81, 21.82], [-10.2, 1.85, 21.14], [-3.2, 3.74, 33.11], [-4.95, 2.85, 32.93], [-4.95, 2.83, 30.96], [-3.2, 3.77, 30.1], [-3.2, 1.91, 28.67], [-4.95, 2.83, 27.43], [-3.19, 3.78, 26.02], [-3.19, 1.88, 24.65], [-4.96, 2.82, 23.38], [-3.21, 3.78, 21.85], [-3.22, 1.79, 21.16], [-1.45, 0.9, 33.11], [-3.2, 0.01, 32.93], [-3.2, 5.67, 30.96], [-1.45, 0.93, 30.1], [-1.45, 4.74, 28.67], [-3.2, 5.67, 27.43], [-1.45, 0.94, 26.02], [-1.44, 4.71, 24.65], [-3.21, 5.63, 23.38], [-1.44, 0.93, 21.89], [-1.45, 4.78, 20.97], [-6.71, 3.74, 33.11], [-8.46, 2.85, 32.93], [-8.45, 2.83, 30.96], [-6.7, 3.77, 30.1], [-6.7, 1.91, 28.67], [-8.46, 2.83, 27.43], [-6.7, 3.78, 26.04], [-6.71, 1.89, 24.68], [-8.43, 2.81, 23.38], [-6.69, 3.78, 21.95], [-6.65, 1.89, 21.11], [-4.96, 0.9, 33.11], [-6.71, 0.01, 32.93], [-6.7, 5.67, 30.96], [-4.95, 0.93, 30.1], [-4.95, 4.74, 28.67], [-6.7, 5.67, 27.43], [-4.94, 0.94, 26.04], [-4.94, 4.72, 24.68], [-6.68, 5.66, 23.43], [-4.97, 0.95, 22.01], [-5.11, 4.83, 21.07], [-8.46, 0.9, 33.11], [-10.21, 0.01, 32.93], [-10.21, 5.67, 30.96], [-8.45, 0.93, 30.1], [-8.46, 4.74, 28.67], [-10.21, 5.67, 27.43], [-8.46, 0.94, 26.03], [-8.46, 4.72, 24.67], [-10.22, 5.64, 23.37], [-8.42, 0.97, 21.88], [-8.28, 4.76, 21.15]], "relaxed_positions_A": [[-2.59, 2.85, 7.21], [-1.35, 4.78, 8.06], [-0.71, 1.97, 8.48], [-3.3, 0.99, 8.67], [-3.91, 3.78, 9.04], [-5.21, 0.04, 9.83], [-1.47, 3.75, 10.58], [-1.92, 0.88, 11.12], [-4.57, 1.99, 11.26], [-4.05, 4.79, 11.79], [-2.63, 2.84, 12.5], [-1.22, 4.8, 13.17], [-0.67, 1.96, 13.71], [-3.3, 0.88, 13.9], [-3.85, 3.75, 14.39], [-5.33, 5.65, 15.12], [-1.39, 3.7, 15.73], [-1.98, 0.78, 16.27], [-4.59, 1.92, 16.39], [-4.13, 4.63, 17.02], [-2.61, 2.74, 17.59], [-1.35, 4.76, 18.4], [-0.79, 1.59, 18.89], [-3.59, 0.77, 18.98], [-3.53, 3.7, 19.66], [-7.85, 2.85, 7.21], [-6.61, 4.78, 8.06], [-5.97, 1.97, 8.48], [-8.55, 0.99, 8.67], [-9.17, 3.78, 9.04], [-10.47, 0.04, 9.83], [-6.72, 3.75, 10.58], [-7.17, 0.88, 11.12], [-9.82, 1.99, 11.26], [-9.3, 4.79, 11.79], [-7.88, 2.84, 12.5], [-6.47, 4.8, 13.17], [-5.93, 1.96, 13.71], [-8.56, 0.88, 13.9], [-9.11, 3.71, 14.46], [-10.47, 0.02, 15.11], [-6.74, 3.77, 15.89], [-7.23, 0.93, 16.46], [-9.83, 2.02, 16.62], [-9.35, 4.94, 17.14], [-7.96, 3.03, 17.87], [-6.2, 5.11, 18.79], [-5.87, 2.23, 18.83], [-8.52, 0.95, 19.42], [-9.7, 3.77, 19.59], [-10.21, 3.73, 33.11], [-1.45, 2.83, 32.93], [-1.44, 2.81, 30.96], [-10.2, 3.75, 30.1], [-10.2, 1.89, 28.67], [-1.45, 2.81, 27.43], [-10.21, 3.77, 26.03], [-10.21, 1.88, 24.65], [-1.46, 2.8, 23.36], [-10.19, 3.8, 21.84], [-10.22, 1.84, 21.12], [-3.2, 3.73, 33.11], [-4.95, 2.83, 32.93], [-4.95, 2.81, 30.96], [-3.2, 3.75, 30.1], [-3.2, 1.89, 28.67], [-4.95, 2.81, 27.43], [-3.2, 3.77, 26.03], [-3.19, 1.88, 24.67], [-4.95, 2.82, 23.38], [-3.21, 3.77, 21.87], [-3.21, 1.78, 21.16], [-1.45, 0.89, 33.11], [-3.2, -0.01, 32.93], [-3.2, 5.65, 30.96], [-1.44, 0.91, 30.1], [-1.45, 4.73, 28.67], [-3.2, 5.65, 27.43], [-1.45, 0.93, 26.03], [-1.44, 4.71, 24.65], [-3.21, 5.62, 23.38], [-1.44, 0.93, 21.93], [-1.44, 4.78, 20.96], [-6.7, 3.73, 33.11], [-8.45, 2.83, 32.93], [-8.45, 2.81, 30.96], [-6.7, 3.75, 30.1], [-6.7, 1.89, 28.67], [-8.45, 2.81, 27.43], [-6.7, 3.77, 26.05], [-6.71, 1.89, 24.68], [-8.44, 2.81, 23.38], [-6.69, 3.79, 21.97], [-6.65, 1.91, 21.1], [-4.95, 0.89, 33.11], [-6.7, -0.01, 32.93], [-6.7, 5.65, 30.96], [-4.95, 0.91, 30.1], [-4.95, 4.73, 28.67], [-6.7, 5.65, 27.43], [-4.94, 0.93, 26.05], [-4.95, 4.72, 24.69], [-6.67, 5.66, 23.43], [-4.97, 0.94, 22.01], [-5.14, 4.85, 21.04], [-8.46, 0.89, 33.11], [-10.21, -0.01, 32.93], [-10.2, 5.65, 30.96], [-8.45, 0.91, 30.1], [-8.45, 4.73, 28.67], [-10.2, 5.65, 27.43], [-8.46, 0.93, 26.03], [-8.46, 4.72, 24.67], [-10.22, 5.63, 23.38], [-8.42, 0.97, 21.88], [-8.26, 4.78, 21.14]], "largest_force_eV_per_A": 0.012}, "notes_on_the_results": {"warnings": ["Zr₃Al₃C₅ has few states at its Fermi level, which its faces, strain or doping can therefore move, and it's calculated without spin–orbit coupling."]}, "run_times": ["structure search with the learned potential PET-MAD and D3 (116 atoms): 270 s on 16 vCPUs (AMD EPYC).", "r²SCAN+rVV10 relaxation of a slab in our DFT code, 7 runs (50 to 116 atoms): 49 to 411 s each on 16 vCPUs (AMD EPYC).", "r²SCAN+rVV10 single point of a slab in our DFT code, 3 runs (116 atoms): 304 to 416 s each on 60 vCPUs (Intel Xeon).", "r²SCAN+rVV10 single point of a slab in our DFT code, 4 runs (50 to 66 atoms): 141 to 216 s each on 16 vCPUs (AMD EPYC)."]}